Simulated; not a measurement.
{"formula": "Ca2MgPt7P3", "space_group": "I-4m2", "property": "plasma frequency and Fermi velocity", "method": {"name": "r²SCAN", "program": "The DFT code and BoltzTraP2 26.3.1", "known_error": "In our tests on 28 metals, its plasma frequencies missed the measured ones by 13% in the median and were mostly too high, most of all in the magnets Fe and FeSn, at 1.7 and 2.6 times the measured."}, "notes": ["BoltzTraP2 interpolated the bands from 245 irreducible k-points. The sums over the Fermi surface are at 300 K, without spin–orbit coupling. The plasma frequency is Drude's, unscreened. All electrons are taken to have one mean free path λ, which isn't calculated. Correlations that make electrons heavier are left out."], "structure": {"cell": {"a": 4.031, "c": 26.885}, "sites": [["Ca", "4e", 0, 0, 0.1657], ["Mg", "2a", 0, 0, 0], ["Pt", "2b", 0, 0, 0.5], ["Pt", "4e", 0, 0, 0.2926], ["Pt", "4f", 0, 0.5, 0.0735], ["Pt", "4f", 0, 0.5, 0.575], ["P", "2c", 0, 0.5, 0.25], ["P", "4e", 0, 0, 0.3775]], "relaxed_in": "r²SCAN", "starting_structure": "a calculated one, made by putting other elements into a structure from the Materials Project or the Crystallography Open Database and relaxing it with the learned potential PET-OMat"}, "values": {"plasma_frequency_eV": 2.37, "rms_fermi_velocity_1e5_m_per_s": 3.67, "resistivity_times_mean_free_path_1e-16_ohm_m2": 35.3, "lowest_plasma_frequency_eV": 1.28, "highest_plasma_frequency_eV": 2.75, "resistivity_times_mean_free_path_along_best_axis_1e-16_ohm_m2": 26.5, "resistivity_times_mean_free_path_along_worst_axis_1e-16_ohm_m2": 106}, "ground_state": {"method": "r²SCAN", "program": "dft", "energy_above_hull_meV_per_atom": 0, "magnetic_order": "none"}, "notes_on_the_results": {"notes": ["The plasma frequency is 2.75 eV in the ab plane and 1.28 along c, with a root mean square of 2.37. On their own k-mesh, these sums have 0.27 states per eV and atom at the Fermi level.", "The resistivity times λ is 26.5 × 10⁻¹⁶ Ω m² in the ab plane and 106 along c, with a harmonic mean of 35.3."]}, "run_times": {"this_property": ["r²SCAN single point with band energies (13 atoms, 200 k-points, bands at 45 k-points): 19 s on 4 vCPUs (AMD EPYC).", "r²SCAN single point with band energies, 4 runs (13 atoms, 200 k-points): from 19 s (bands at 106 k-points) to 44 s (bands at 320 k-points) on 16 vCPUs (AMD EPYC), summing to 2.3 min.", "BoltzTraP2, band interpolation and Boltzmann transport, 3 runs (13 atoms, 9 bands): from 2 s (45 irreducible k-points) to 3 s (245 irreducible k-points) on 4 vCPUs (Intel Xeon), summing to 8 s.", "Together these used 39 vCPU-minutes."]}}